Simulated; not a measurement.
{"material": "amorphous Zr₆₅Cu₃₅", "nominal_atomic_percent": {"Cu": 35.0, "Zr": 65.0}, "how_its_cells_were_made": "The learned potential PET-MAD-S 1.6 cooled 6 melts of about 99 atoms (starting temperature 1800 to 2100 K) at 14 to 16 K/ps, with its pressure corrected to DFT's, to 45% of their starting temperature, and then to 300 K in a few ps. VASP, in r²SCAN at one k-point, without spin, then relaxed each glass's atoms and volume at 0 K. So fast a quench leaves more disorder than a real glass has, and the composition may really crystallise or unmix.", "cell": "Number 4 of 5. One cell's values scatter about the glass's.", "atoms_in_the_cell": {"Cu": 36, "Zr": 66}, "structure": {"method": "A learned potential's quench, relaxed in r²SCAN by VASP.", "cubic_cell_side_angstrom": 12.493, "positions_angstrom": {"Cu": [[0.58, 6.43, 5.31], [5.54, 0.02, 6.68], [9.22, 0.27, 5.62], [0.09, 2.53, 1.47], [9.81, 7.37, 9.27], [9.35, 8.54, 7.13], [5.55, 2.29, 7.89], [0.36, 4.84, 0.35], [2.36, 4.6, 1.77], [11.57, 7.16, 7.18], [5.52, 1.38, 2.71], [2.76, 12.09, 0.29], [7.97, 12.13, 1.63], [7.54, 4.81, 0.32], [5.08, 8.95, 1.13], [4.62, 10.77, 11.61], [5.66, 7.89, 6.32], [6.68, 6.58, 11.36], [8.72, 10.01, 5.01], [7.16, 1.75, 6.15], [4.23, 7.74, 8.37], [4.27, 5.97, 6.55], [1.6, 7.7, 10.44], [10.65, 6.01, 4.91], [5.58, 9.57, 9.4], [11.84, 2.96, 11.44], [10.19, 3.05, 2.35], [7.18, 2.68, 3.98], [5.41, 6.45, 4.22], [2.59, 0.16, 10.45], [0.47, 0.76, 11.85], [9.36, 2.43, 11.39], [7.7, 3.5, 8.02], [0.81, 9.2, 6.81], [2.25, 6.35, 0.01], [9.05, 1.21, 3.31]], "Zr": [[10.22, 4.73, 0.31], [10.34, 3.07, 8.97], [3.86, 12.0, 4.53], [11.68, 1.47, 4.02], [4.61, 2.41, 5.24], [10.57, 10.84, 6.85], [11.79, 5.49, 9.78], [2.82, 3.89, 7.38], [2.84, 9.99, 9.65], [8.41, 5.09, 10.15], [4.81, 4.45, 12.09], [7.63, 2.37, 1.25], [5.55, 12.21, 9.45], [0.91, 7.1, 2.58], [8.17, 9.57, 2.34], [4.95, 1.25, 12.43], [3.77, 6.9, 2.08], [3.05, 0.53, 7.57], [9.92, 10.44, 12.41], [10.59, 0.83, 0.82], [12.15, 7.43, 12.14], [7.05, 10.38, 7.0], [11.59, 1.18, 7.11], [6.55, 4.69, 5.9], [11.43, 8.6, 4.83], [0.66, 11.53, 8.43], [9.33, 5.67, 7.17], [12.2, 4.29, 6.77], [5.55, 9.33, 4.02], [2.44, 9.19, 0.22], [0.75, 11.38, 5.1], [1.61, 2.03, 5.43], [0.84, 12.27, 2.04], [8.31, 0.67, 8.26], [10.86, 0.21, 10.05], [6.84, 2.55, 10.55], [0.87, 2.31, 9.25], [6.93, 9.51, 11.79], [2.92, 7.83, 5.07], [12.1, 9.53, 1.82], [3.68, 10.03, 6.83], [10.47, 11.36, 3.47], [0.28, 10.71, 11.47], [2.83, 4.84, 4.46], [6.91, 6.95, 1.71], [8.64, 4.88, 3.36], [10.25, 7.18, 2.31], [9.17, 7.56, 11.93], [9.46, 3.01, 5.66], [5.13, 11.42, 1.75], [7.02, 12.19, 4.26], [8.01, 7.48, 4.87], [4.4, 7.59, 11.09], [8.94, 10.23, 9.49], [12.27, 4.45, 3.27], [1.78, 6.91, 7.81], [7.96, 0.02, 11.43], [2.11, 2.74, 12.27], [7.13, 7.59, 8.58], [5.37, 4.25, 2.61], [2.58, 9.85, 3.01], [2.9, 2.04, 2.62], [11.94, 8.92, 9.22], [5.32, 5.14, 9.05], [2.41, 5.09, 10.2], [3.84, 2.49, 9.9]]}}, "density": {"method": "The volume that VASP's r²SCAN gave after the learned potential's quench.", "known_error": "Against 31 measured amorphous metals it was 3% high on average, and its root-mean-square error in a change was 9%.", "g_per_cm3": 7.08}, "resistivity": {"method": "Calculated by the Kubo–Greenwood formula, in r²SCAN without spin, by our plane-wave PAW DFT code, at 500 eV on a shifted 3×3×3 mesh. The formula's delta function is broadened to a half-width of 0.1 eV at 1/e of its height. The conductivity is averaged over the axes. The structure is VASP's relaxed one, with no thermal motion, so the temperature enters only by the Fermi function. Spin–orbit coupling, localisation beyond the cell, and a real sample's impurities, voids and surfaces are left out.", "known_error": "It narrowly missed our bar on 93 measured amorphous metals with under 40% of Mn, Fe and Co. It was about 10% low on average, and the root-mean-square error of the logarithm was 26% (32% among films), against 53% for one constant. By a split made afterwards, the 71 that are based on transition metals give 21% against 28%, with 83% of clearly different pairs in the right order, where our bar is 85%. All ten that measure over 300 µΩ cm came out at 0.4 to 0.7 of that. Only one of the 93 held nitrogen, and none was a boride or phosphide of an early transition metal.", "cautions": ["Some of these results are doubtful; see the notes after them."], "at_300_k_microohm_cm": 161.0, "at_other_broadenings_microohm_cm": {"0.05 eV": 168.0, "0.2 eV": 155.0, "0.4 eV": 149.0}, "notes_on_the_results": {"cautions": ["In this cell, the program found no broadening at which the conductivity is level at 300 K.", "Among the checked alloys that were calculated at 100 to 200 µΩ cm, one constant did as well as this method (22%), so a small difference from another such alloy may not be real."]}}, "density_of_states": {"method": "Our sums over the same levels, in r²SCAN without spin, by our plane-wave PAW DFT code, each broadened by exp(−x²/s²) with s = 0.15 eV, and counting both spins.", "known_error": "It wasn't checked against measurements. A measured Sommerfeld coefficient is larger than the bare one, by the electrons' coupling to vibrations and spins.", "at_the_fermi_level_per_ev_and_atom": 0.92}, "run_times": ["r²SCAN ground state and Kubo–Greenwood sums in our DFT code (102 atoms): 416 s on 16 vCPUs (AMD EPYC)."]}